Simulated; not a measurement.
{"formula": "LiThAsO", "space_group": "P4/nmm", "property": "band gap", "method": {"name": "HSE06, without phonons or spin–orbit coupling, but for the values that name the coupling", "program": "dft", "known_error": "In our tests on 150 semiconductors to which it gave 1 to 4 eV, HSE06 missed the measured gap by 0.3 eV on average, and was up to about 1 eV too narrow in ionic ones."}, "notes": ["The change that spin–orbit coupling makes to the gap is from HSE06 made self-consistent with it.", "In our tests on 16 gaps under 4 eV, HSE06 with the coupling was 0.2 eV narrower than measured on average, and it can be 1 eV narrower in an ionic crystal."], "structure": {"origin_choice": 2, "cell": {"a": 3.972, "c": 8.957}, "sites": [["Li", "2a", 0.75, 0.25, 0], ["Th", "2c", 0.25, 0.25, 0.3498], ["As", "2c", 0.25, 0.25, 0.8137], ["O", "2b", 0.75, 0.25, 0.5]], "relaxed_in": "r²SCAN", "starting_structure": "a calculated one from the Open Quantum Materials Database"}, "values": {"band_gap_eV": 1.12, "gap_type": "indirect", "valence_top_at": "Γ", "conduction_bottom_at": "Z", "least_direct_gap_eV": 1.18, "least_direct_gap_at": "Γ", "band_gap_with_spin_orbit_eV": 0.93, "least_direct_gap_with_spin_orbit_eV": 0.99}, "ground_state": {"method": "r²SCAN", "program": "dft", "energy_above_hull_meV_per_atom": 0, "band_gap_eV": 0.86, "band_gap_with_spin_orbit_eV": 0.71, "magnetic_order": "none"}, "run_times": {"this_property": ["HSE06 single point with band energies, 2 runs (8 atoms): 9 s (36 k-points, bands at 1 k-point) and 14 s (147 k-points, bands at 2 k-points) on 16 vCPUs (AMD EPYC).", "HSE06+SOC single point with band energies (8 atoms, 36 k-points, bands at 1 k-point): 27 s on 16 vCPUs (AMD EPYC).", "Together these used 13 vCPU-minutes."]}}